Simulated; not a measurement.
{"formula": "La2SiO5", "space_group": "C2/c", "property": "point defect", "of": {"defect": "Mg on La's site", "site": ["La", "8f", 0.1411, 0.3571, 0.9302]}, "method": {"name": "r²SCAN supercell at one k-point, searched from several starting structures in PBEsol, corrected for its size, and set against HSE06's band edges", "program": "VASP 6.6.1, with our DFT code for the band edges and the permittivity, and pydefect 0.10.1 for the correction", "known_error": "Twenty-four acceptors' levels were 0.26 eV from measured ones on average, and mostly too deep; formation energies were 0.5 eV off for Schottky and Frenkel pairs, nearly all in halides, and a like calculation of neutral oxygen vacancies was 0.8 eV off."}, "notes": ["This Mg has no valence electron left to give once the defect's charge is −1, so at +1 the further holes are on the host's atoms. Only the nearest neighbours are listed, so longer bonds may be left out.", "The remaining notes are on the crystal's structure and ground state.", "The gap in r²SCAN is typically 20 to 30% too narrow, by our tests."], "caution": "Some of these results are doubtful; see the notes after them.", "values": {"stable_charges": null, "transition_levels": null, "formation_energy_with_fermi_level_at_valence_band_top_eV": null, "formation_energy_with_fermi_level_in_mid_gap_eV": null}, "structure": {"cell": {"a": 11.433, "b": 11.853, "c": 11.655, "beta": 98.8}, "sites": [["La", "8f", 0.0253, 0.1383, 0.4294], ["La", "8f", 0.1411, 0.3571, 0.9302], ["La", "8f", 0.1915, 0.3327, 0.2575], ["Si", "4e", 0, 0.8725, 0.25], ["Si", "8f", 0.1683, 0.4023, 0.5595], ["O", "4e", 0, 0.248, 0.25], ["O", "8f", 0.0217, 0.0514, 0.637], ["O", "8f", 0.0595, 0.3123, 0.5389], ["O", "8f", 0.1155, 0.2077, 0.7898], ["O", "8f", 0.1293, 0.4818, 0.1197], ["O", "8f", 0.1659, 0.22, 0.0767], ["O", "8f", 0.2047, 0.4439, 0.4344], ["O", "8f", 0.2159, 0.1567, 0.3661]], "relaxed_in": "r²SCAN", "starting_structure": "a calculated one from the Materials Project"}, "ground_state": {"method": "r²SCAN", "program": "our DFT code", "energy_above_hull_meV_per_atom": 76, "magnetic_order": "none"}, "notes_on_the_results": {"notes": ["Charges from +3 to −1 were calculated, in a supercell of 96 atoms whose images lie 11.4 Å apart. There, at one mean-value k-point, away from Γ, VASP relaxed 16 defect structures with PBEsol, and then, with r²SCAN, the best at each charge that the defect held. A relaxation stops, often at its first step in the second functional, once it is predicted to gain under 4 meV more in the first or 8 meV in the second, and that gain is counted. One that runs out of steps may have up to 50 meV left. The size correction (after Kumagai and Oba) uses a static permittivity of 11.6 to 15.0 by axis. Of three sites it is on the one that is lowest at a charge of −1, by 0.20 and 0.35 eV in PBEsol. Its other charges were started only there, and on another site its levels may differ.", "The band edges are HSE06's, by our DFT code, 5.6 eV apart. Aligned by the mean electrostatic potential, HSE06's valence-band top lies 0.71 eV below r²SCAN's, and its conduction-band bottom 0.34 eV above r²SCAN's, whose gap is 4.51 eV with the supercell's settings. Unless it is said below, a deep level stays put while those edges move, so its depth changes by that edge's shift.", "The defect's levels aren't settled, since at a charge of +3 and +2 a run didn't finish or didn't settle.", "The study goes on without counting those runs of the defect, so none of the numbers below is settled. That leaves no calculated state at a charge of +3 and +2, though one there may be stable. It may lie far lower, so any formation energy below may be far too high, and any charge beyond those that were calculated is a guess. As the Fermi level rises through the gap, the defect's charge goes from +1 to 0, then −1. (+1/0) isn't settled: it comes out 0.63 eV above the valence-band top and 4.94 eV below the conduction-band bottom, but would move towards the trapped hole's level by as much as that one is too deep. The crossing (+1/−1) doesn't depend on that, and lies 1.05 eV above the valence-band top. (0/−1) lies 1.46 eV above the valence-band top and 4.11 eV below the conduction-band bottom: its hole traps itself on a single O (one with 1 La, 1 Mg and 1 Si neighbours). That comes from the closed shell's own orbital, counted from the band edge, which avoids the self-interaction that spreads such a carrier. This level moves with that edge, so HSE06's shift is no part of its depth. A missing state could only deepen the acceptor level.", "At a charge of −1, it has 5 O at 2.05 to 2.25 Å, where La had 6 O at 2.34 to 2.68 Å (of which 1 O is now 3.67 Å away), and lies 0.3 Å off the site, and 2 O atoms have moved 0.7 to 0.8 Å off their sites. At a charge of +1, it has 5 O at 2.02 to 2.24 Å, where La had 6 O at 2.34 to 2.68 Å (of which 1 O is now 3.42 Å away), and lies 0.3 Å off the site, and 4 O atoms have moved 0.6 to 0.7 Å off their sites, and two O have formed a bond of 1.52 Å. At a charge of 0 the defect has the trapped hole. 80% of its orbital is on one O, with 8% on another O nearby. The first O's bond to Si, of 1.65 Å, lengthens by 0.07 Å, its bond to Mg, of 2.08 Å, lengthens by 0.08 Å, and its bond to La, of 2.86 Å, lengthens by 0.81 Å. The O moves 0.51 Å relative to those neighbours.", "Formation energy, not settled: 0.98 eV with the Fermi level in mid-gap (1.68 eV at the valence-band top and −1.80 eV at the conduction-band bottom), under the conditions of growth that favour the defect most, with chemical potentials, counted from the elements at 0 K, of −5.26 eV for Mg and −7.70 eV for La, in equilibrium with O₂ gas at 1000 K and 1 bar, solid La₄SiO₈ (structure by analogy), solid La₂Si₂O₇ from the Materials Project and solid La₄MgSi₃O₁₃ (structure by analogy). Where the energy is below zero, the defect would form until it had moved the Fermi level. These energies put the crystal 42 meV per atom above its competing phases of other formulas, so it is taken as level with them, which narrows the chemical potentials' range or fixes them.", "At a charge of 0 the defect can capture an electron from the conduction-band bottom, which frees 4.11 eV. Its luminescence isn't settled, since its levels aren't, so these numbers are only for information. The atoms then move, by 6.0 amu^½ Å in mass-weighted distance, and give 1.23 eV to phonons, so the emission peaks at 2.88 eV. Of that relaxation, 0.37 eV is the correction for the cell's size, mostly for the ions' polarisation beyond it. The motion and its forces are only those within the cell. By the forces that set off that motion, the phonons' mean energy is 71 meV, and so the Huang–Rhys factor is 17. That makes the band 0.70 eV wide at half its height in the cold, and 0.74 eV at 300 K. The two states' parabolas cross 1.7 eV up, which is the classical barrier to capture without light. Any error in HSE06's gap passes into these energies.", "At a charge of +3 and +2 at least one starting structure didn't settle, or rearranged the whole cell, and is left out. Much of the conduction-band bottom lies on La, whose 4f levels r²SCAN misplaces, so the defect's levels are less sure than usual.", "The remaining notes are on the crystal's structure and ground state.", "The crystal lies 76 meV per atom above another structure of this formula, one from the Materials Project in space group P2_1/c."]}, "run_times": {"this_property": ["Our DFT code, r²SCAN single point (48 atoms, 16 k-points): 11 s on 16 vCPUs (AMD EPYC).", "Our DFT code, HSE06 single point (48 atoms, 8 k-points): 3.7 min on 32 vCPUs (AMD EPYC).", "Our DFT code, r²SCAN single point with band energies (48 atoms, 30 k-points, bands at 4 k-points): 18 s on 16 vCPUs (AMD EPYC).", "Our DFT code, r²SCAN DFPT Γ-point phonons, permittivity and Born charges with their ground state (48 atoms, 16 k-points, further k-points of its own for the field's response): 2.8 min on 16 vCPUs (AMD EPYC).", "pydefect, finite-size charge corrections, 22 runs: 2 to 3 s each on 4 vCPUs (AMD EPYC), summing to 58 s.", "Its runs, timed or not, include those on the perfect crystal, and any on an element, but not those behind its hull of competing phases."]}}